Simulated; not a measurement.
{"formula": "Fe7Co", "space_group": "Immm", "property": "vacancy", "of": {"defect": "Fe vacancy", "site": ["Fe", "4j", 0.5, 0, 0.1258], "charge": 0}, "method": {"name": "r²SCAN supercell, relaxed in a fixed cell", "program": "dft", "known_error": "In 25 pure metals the vacancy's energy was 0.3 eV from the measured one on average and up to 1.1 eV off; no alloy or metallic compound was checked, and of magnetic compounds only two oxides, whose O vacancies were 0.3 and 0.9 eV too high."}, "notes": ["It is in a ferromagnetic supercell of 64 atoms that repeats every 9.4 Å.", "An element's sites are numbered in the order in which the structure lists them.", "The remaining notes are on the crystal's structure and ground state.", "r²SCAN puts the magnetic metals Cr, Fe and Co too low in energy beside many of their compounds, so one that has been made can seem unstable, most of all where that element is among its competing phases.", "r²SCAN can give a metal moments that are too large, or that the real one lacks, and can choose the wrong order."], "caution": "Some of these results are doubtful; see the notes after them.", "structure": {"cell": {"a": 2.846, "b": 4.043, "c": 16.128}, "sites": [["Fe", "2a", 0, 0, 0], ["Fe", "4i", 0, 0, 0.2501], ["Fe", "4j", 0.5, 0, 0.1258], ["Fe", "4j", 0.5, 0, 0.3768], ["Co", "2c", 0.5, 0.5, 0]], "relaxed_in": "r²SCAN", "starting_structure": "a calculated one from the Alexandria database"}, "values": {"formation_energy_with_its_atom_put_in_its_element_eV": 1.98, "the_same_with_no_atom_moved_eV": 2.49, "element_as": "ferromagnetic bcc Fe (space group Im-3m)", "change_of_net_moment_muB": -1.6}, "ground_state": {"method": "r²SCAN", "program": "dft", "energy_above_hull_meV_per_atom": 3, "magnetic_order": "ferromagnetic"}, "notes_on_the_results": {"notes": ["Of the sites that DFT relaxed, the cheapest is Fe3.", "Relaxing moves the nearest atoms: 12 Fe by between 0.13 Å inwards and 0.06 Å outwards; 2 Co by 0.04 Å outwards.", "A learned potential (PET-OMat) gave DFT its first guesses, and found no other low minimum by pushing the atoms around this vacancy. Also relaxed: Fe2, 0.08 eV higher (its largest move is Fe's 0.15 Å); Fe4 from a pushed guess, 0.32 eV higher (its largest move is Co's 2.42 Å and its shortest new contact is Co–Co at 2.43 Å); Fe4 from its first guess, 0.36 eV higher (its largest move is Fe's 0.14 Å); Fe1 from a pushed guess, 0.44 eV higher; Fe1 from its first guess, 0.67 eV higher. Part of that comparison is only on the relaxation's coarser k-points.", "The crystal lies above a mixture that has elemental Fe, so Fe's chemical potential in it may be above the element's, which would raise the energy by as much."]}, "run_times": {"this_property": ["The learned potential PET-OMat, relaxations of a supercell with a vacancy (63 atoms, 4 defect positions): 42 s on 16 vCPUs (AMD EPYC).", "r²SCAN relaxation in a fixed cell, 7 runs (3×3×3 k-mesh, spin-polarised): from 98 s (63 atoms, 5 steps) to 4.4 min (63 atoms, 4 steps) on 16 vCPUs, summing to 21 min.", "r²SCAN single point, 7 runs (spin-polarised): from 1.8 min (8 atoms, 1,536 k-points) to 14 min (63 atoms, 192 k-points) on 16 vCPUs (Intel Xeon), summing to 39 min.", "r²SCAN single point (8 atoms, 216 k-points, spin-polarised): 44 s on 4 vCPUs (Intel Xeon).", "Together these used 16 vCPU-hours.", "Its runs, timed or not, include those on the perfect crystal, but not any shared ones behind its element's energy."]}}